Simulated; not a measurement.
{"formula": "Mg6GeO8", "space_group": "Fm-3m", "property": "shifts of the vibrations at Γ with pressure", "method": {"name": "harmonic modes at Γ, from force constants by perturbation theory in r²SCAN, in cells with 2% less and more volume, with the shape and atoms relaxed", "program": "The DFT code, with our own scripts for the modes and their slopes", "known_error": "In our tests on 14 insulators without moments, half of 62 measured slopes, all under 10 cm⁻¹ per GPa, were met within 0.4, and nine in ten within 1.1."}, "notes": ["A Grüneisen parameter is −d ln ν/d ln V, and a slope is that times the frequency over the bulk modulus, both at zero pressure and 0 K.", "Polar modes are taken at their transverse frequencies.", "In our tests, two codes' Grüneisen parameters differed by up to 0.15 for lines above 170 cm⁻¹, and mostly by up to 0.4 for those from 90 to 150, and none under 90 was compared.", "The remaining notes are on the crystal's structure and ground state.", "The gap in r²SCAN is typically 20 to 30% too narrow, by our tests."], "values": {"highest_mode_slope_cm-1_per_GPa": 2.4, "highest_mode_gruneisen_parameter": 0.57, "least_gruneisen_parameter_of_modes_from_50_cm-1": 0.57, "modes": [{"frequency_cm-1": 211, "symmetry": "T2u", "allowed_in": "neither Raman nor infrared", "gruneisen_parameter": 1.79, "slope_cm-1_per_GPa": 2.5, "kinetic_energy_and_motion": "Mg 97%"}, {"frequency_cm-1": 240, "symmetry": "T1u", "allowed_in": "infrared", "gruneisen_parameter": 0.72, "slope_cm-1_per_GPa": 1.1, "kinetic_energy_and_motion": "Ge 51%, Mg 40%"}, {"frequency_cm-1": 288, "symmetry": "Eu", "allowed_in": "neither Raman nor infrared", "gruneisen_parameter": 2.0, "slope_cm-1_per_GPa": 3.8, "kinetic_energy_and_motion": "Mg 100%"}, {"frequency_cm-1": 307, "symmetry": "T2u", "allowed_in": "neither Raman nor infrared", "gruneisen_parameter": 1.44, "slope_cm-1_per_GPa": 2.9, "kinetic_energy_and_motion": "Mg 89%"}, {"frequency_cm-1": 360, "symmetry": "T1g", "allowed_in": "neither Raman nor infrared", "gruneisen_parameter": 2.19, "slope_cm-1_per_GPa": 5.2, "kinetic_energy_and_motion": "O 100%"}, {"frequency_cm-1": 383, "symmetry": "T1u", "allowed_in": "infrared", "gruneisen_parameter": 1.27, "slope_cm-1_per_GPa": 3.2, "kinetic_energy_and_motion": "Mg 80%, O 18%"}, {"frequency_cm-1": 390, "symmetry": "T2g", "allowed_in": "Raman", "gruneisen_parameter": 1.7, "slope_cm-1_per_GPa": 4.4, "kinetic_energy_and_motion": "O 100%"}, {"frequency_cm-1": 418, "symmetry": "T1u", "allowed_in": "infrared", "gruneisen_parameter": 1.94, "slope_cm-1_per_GPa": 5.4, "kinetic_energy_and_motion": "Mg 62%, O 38%"}, {"frequency_cm-1": 438, "symmetry": "Eg", "allowed_in": "Raman", "gruneisen_parameter": 0.68, "slope_cm-1_per_GPa": 2.0, "kinetic_energy_and_motion": "O 100%; stretches Ge–O"}, {"frequency_cm-1": 458, "symmetry": "T1u", "allowed_in": "infrared", "gruneisen_parameter": 1.77, "slope_cm-1_per_GPa": 5.3, "kinetic_energy_and_motion": "O 68%, Mg 31%"}, {"frequency_cm-1": 465, "symmetry": "T2u", "allowed_in": "neither Raman nor infrared", "gruneisen_parameter": 1.97, "slope_cm-1_per_GPa": 6.1, "kinetic_energy_and_motion": "O 86%"}, {"frequency_cm-1": 551, "symmetry": "T1u", "allowed_in": "infrared", "gruneisen_parameter": 0.79, "slope_cm-1_per_GPa": 2.9, "kinetic_energy_and_motion": "Mg 43%, O 34%, Ge 24%"}, {"frequency_cm-1": 562, "symmetry": "A2u", "allowed_in": "neither Raman nor infrared", "gruneisen_parameter": 0.91, "slope_cm-1_per_GPa": 3.4, "kinetic_energy_and_motion": "Mg 100%"}, {"frequency_cm-1": 586, "symmetry": "T1u", "allowed_in": "infrared", "gruneisen_parameter": 0.89, "slope_cm-1_per_GPa": 3.4, "kinetic_energy_and_motion": "O 98%"}, {"frequency_cm-1": 596, "symmetry": "T2g", "allowed_in": "Raman", "gruneisen_parameter": 1.06, "slope_cm-1_per_GPa": 4.2, "kinetic_energy_and_motion": "O 100%"}, {"frequency_cm-1": 630, "symmetry": "A1g", "allowed_in": "Raman", "gruneisen_parameter": 0.57, "slope_cm-1_per_GPa": 2.4, "kinetic_energy_and_motion": "O 100%; stretches Ge–O"}], "bulk_modulus_GPa": 151}, "structure": {"cell": {"a": 8.386}, "sites": [["Mg", "24d", 0, 0.25, 0.25], ["Ge", "4a", 0, 0, 0], ["O", "8c", 0.25, 0.25, 0.25], ["O", "24e", 0.2274, 0, 0]], "relaxed_in": "r²SCAN", "starting_structure": "a calculated one from the Alexandria database"}, "ground_state": {"method": "r²SCAN", "program": "dft", "energy_above_hull_meV_per_atom": 11, "magnetic_order": "none"}, "notes_on_the_results": {"notes": ["A separate calculation of its harmonic spectrum, by frozen waves, found no imaginary mode at its own wavevectors."]}, "run_times": {"this_property": ["r²SCAN relaxation in a fixed cell, 3 runs (15 atoms, 7×7×7 k-mesh): from 5 s (1 step) to 8 s (3 steps) on 16 vCPUs (AMD EPYC), summing to 19 s.", "r²SCAN DFPT Γ-point phonons with their ground state, 3 runs (15 atoms, 4×4×4 k-mesh): 13 to 15 s each on 16 vCPUs (AMD EPYC), summing to 43 s.", "Together these used 17 vCPU-minutes."]}}